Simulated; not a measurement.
{"formula": "NaIO2F2", "space_group": "Cmcm", "property": "electronic permittivity and Born charges", "method": {"name": "HSE06 perturbation theory, with the ions held, on the structure from r²SCAN", "program": "dft", "known_error": "In our tests of HSE06 on 19 crystals without moments, the electronic permittivity was typically 2% from the measured one, and at worst 35% too low."}, "notes": ["Those differ slightly, which adds to the error of any difference between the runs, and can by itself fail a check.", "The indices and the reflectance, at normal incidence, hold well below the gap and above the vibrations, and the polarisability is by Clausius and Mossotti's relation. A single permittivity is a mean over directions, and the single index and the reflectance follow from the mean electronic permittivity. The principal indices are listed lowest first, and the birefringence is their spread.", "Tensors have x along a and y in the plane of a and b, and a Born tensor is that of the atom at its site's listed position, with a row for each direction of the field.", "The structure's stability wasn't tested in HSE06.", "The values leave out spin–orbit coupling.", "The remaining notes are on the crystal's structure and ground state.", "The gap of a halide in r²SCAN is typically 25 to 35% too narrow, by our tests."], "caution": "Some of these results are doubtful; see the notes after them.", "structure": {"cell": {"a": 6.965, "b": 7.29, "c": 7.343}, "sites": [["Na", "4a", 0, 0, 0], ["I", "4c", 0, 0.464, 0.25], ["O", "8f", 0, 0.3112, 0.0606], ["F", "8g", 0.2073, 0.9642, 0.25]], "relaxed_in": "r²SCAN", "starting_structure": "a measured one from the Crystallography Open Database"}, "values": {"electronic_permittivity": 2.52, "refractive_index": 1.59, "principal_refractive_indices": [1.466, 1.566, 1.719], "birefringence": 0.253, "reflectance_below_the_gap": 0.051, "electronic_polarisability_Å3_per_formula_unit": 7.48, "electronic_permittivity_tensor": [[2.45, 0, 0], [0, 2.15, 0], [0, 0, 2.96]], "born_charges_e": [{"site": "Na", "mean": 1.22, "tensor": [[1.31, 0, 0], [0, 1.26, 0.01], [0, 0.21, 1.08]]}, {"site": "I", "mean": 3.76, "tensor": [[4.41, 0, 0], [0, 2.18, 0], [0, 0, 4.69]]}, {"site": "O", "mean": -1.35, "tensor": [[-0.72, 0, 0], [0, -1.11, 0.01], [0, -0.52, -2.23]]}, {"site": "F", "mean": -1.13, "tensor": [[-2.14, -0.07, 0], [0.15, -0.61, 0], [0, 0, -0.65]]}]}, "ground_state": {"method": "r²SCAN", "program": "dft", "energy_above_hull_meV_per_atom": 0, "magnetic_order": "none"}, "notes_on_the_results": {"notes": ["The field's k-mesh was a little too coarse. So HSE06's response is corrected by two thirds of the change that r²SCAN shows from that mesh to a converged one, since HSE06's electronic permittivity changed by about that share in our tests. Uncorrected, the mean electronic permittivity is 2.50."]}, "run_times": {"this_property": ["HSE06 single point (12 atoms, 16 k-points): 10 s on 16 vCPUs (AMD EPYC).", "HSE06 DFPT permittivity and Born charges with their ground state (12 atoms, 16 k-points): 4.3 min on 16 vCPUs (AMD EPYC).", "r²SCAN DFPT permittivity and Born charges with their ground state (12 atoms, 16 k-points): 65 s on 4 vCPUs (AMD EPYC).", "r²SCAN DFPT permittivity and Born charges with their ground state (12 atoms, 75 k-points, further k-points of its own for the field's response): 9 s on 16 vCPUs (AMD EPYC).", "Together these used 78 vCPU-minutes."]}}